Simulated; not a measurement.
{"formula": "Ba4CoTi2O10", "space_group": "Cmce", "property": "band gap", "method": {"name": "HSE06, without phonons or spin–orbit coupling", "program": "dft", "known_error": "In our tests on 44 magnetic insulators of 3d metals, HSE06 missed the measured gap, mostly an edge of absorption, by 0.7 eV on average, and was usually too wide."}, "notes": ["The least direct gap is taken within one spin.", "HSE06's band edges were sought on its k-mesh, at points where the ground state's bands lie at or near their edges, and where its own levels pointed to a narrower gap. So a place that symmetry doesn't fix is usually taken from those bands, and is only rough.", "Excitations within a partly filled d shell can absorb light far below this gap.", "Coordinates of k are in the reciprocal axes of the conventional cell.", "The remaining notes are on the crystal's structure and ground state.", "r²SCAN+U can choose the wrong magnetic order, or give one to a crystal that really has none."], "caution": "The crystal's structure or ground state is in some doubt; see the notes after the results.", "values": {"band_gap_eV": 3.12, "gap_type": "indirect", "valence_top_at": "zone-boundary point k = (0, 1, 0.5)", "conduction_bottom_at": "near k = (0.5, 0, 0)", "least_direct_gap_eV": 3.22, "least_direct_gap_at": "zone-boundary point k = (0, 1, 0)", "sizes_of_the_largest_moments_within_atomic_spheres_μB": {"Co": 1.02}}, "structure": {"cell": {"a": 5.768, "b": 13.309, "c": 12.911}, "sites": [["Ba", "8f", 0, 0.0343, 0.362], ["Ba", "8f", 0, 0.2373, 0.0996], ["Co", "4a", 0, 0, 0], ["Ti", "8f", 0, 0.1309, 0.8477], ["O", "8e", 0.25, 0.3798, 0.25], ["O", "8f", 0, 0.0352, 0.1413], ["O", "8f", 0, 0.2342, 0.3621], ["O", "16g", 0.2207, 0.1011, 0.9654]], "relaxed_in": "r²SCAN+U (U = 2.3 eV on Co and 1.4 eV on Ti)", "starting_structure": "a guess, made by putting other elements into another crystal's structure, and relaxing or resizing it with learned potentials"}, "ground_state": {"method": "r²SCAN+U", "program": "dft", "energy_above_hull_meV_per_atom": 0, "band_gap_eV": 1.92, "magnetic_order": "ferromagnetic", "kind_of_order_is_decided_in_this_method": false}, "notes_on_the_results": {"notes": ["Both edges belong to the minority spin.", "The remaining notes are on the crystal's structure and ground state.", "The magnetic order is undecided, since the lowest states are too close to rank with confidence.", "The gap depends on the order: in r²SCAN+U and on the same k-points, another state, with opposed spins and no net moment, has a gap that is 0.07 eV wider."]}, "run_times": {"this_property": ["HSE06 single point with band energies (34 atoms, 24 k-points, bands at 5 k-points, spin-polarised): 76 s on 32 vCPUs (AMD EPYC)."]}}